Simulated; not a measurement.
{"formula": "HoMoB4", "space_group": "Pbam", "property": "dielectric response", "method": {"name": "r²SCAN perturbation theory, at 0 K", "program": "our DFT code", "known_error": "In our tests against measurements, in r²SCAN, electronic permittivities over 5, in transition metals' compounds, were typically 16% too high (12 crystals), and static ones from 20 to 40 were 16% off (20, mostly measured at room temperature), but no tested crystal had 4f in the core without being an oxide."}, "notes": ["In our tests on crystals that have gaps under 1.5 eV and no Pb or Bi, the electronic permittivity was up to 40% off.", "The indices and the reflectance, at normal incidence, hold well below the gap and above the vibrations, and the polarisability is by Clausius and Mossotti's relation. A single permittivity is a mean over directions, and the single index and the reflectance follow from the mean electronic permittivity. The principal indices are listed lowest first, and the birefringence is their spread.", "Tensors have x along a and y in the plane of a and b, and a Born tensor is that of the atom at its site's listed position, with a row for each direction of the field. An element's sites are numbered in the structure's order.", "The listed frequencies are harmonic, at Γ and transverse, with each degenerate set given once. Stability away from Γ wasn't calculated.", "The remaining notes are on the crystal's structure and ground state.", "Ho is calculated as trivalent, with its 4f electrons held in the core, so their moment and levels are left out. Its PAW file is pslibrary's, regenerated with an added f projector that was set by agreement with VASP.", "In an intermetallic compound, boride, carbide or silicide of a transition metal, the gap in r²SCAN can be too wide as well as too narrow."], "caution": "Some of these results are doubtful; see the notes after them.", "values": {"static_permittivity": 36.5, "electronic_permittivity": 30.5, "ionic_permittivity": 5.95, "refractive_index": 5.53, "principal_refractive_indices": [5.342, 5.386, 5.836], "birefringence": 0.494, "reflectance_below_the_gap": 0.481, "electronic_polarisability_Å3_per_formula_unit": 13.6, "static_permittivity_tensor": [[41.8, 0, 0], [0, 34.3, 0], [0, 0, 33.4]], "electronic_permittivity_tensor": [[34.1, 0, 0], [0, 28.5, 0], [0, 0, 29.0]], "born_charges_e": [{"site": "Ho", "mean": 4.0, "tensor": [[4.88, -0.52, 0], [0.33, 3.77, 0], [0, 0, 3.35]]}, {"site": "Mo", "mean": -3.43, "tensor": [[-4.25, -1.48, 0], [-1.36, -3.76, 0], [0, 0, -2.29]]}, {"site": "B1", "mean": 0.05, "tensor": [[0.03, 0.81, 0], [-0.19, -0.22, 0], [0, 0, 0.33]]}, {"site": "B2", "mean": -0.29, "tensor": [[-0.74, 0.12, 0], [0.78, -0.41, 0], [0, 0, 0.29]]}, {"site": "B3", "mean": 0.04, "tensor": [[0.24, -0.07, 0], [-0.61, 0.04, 0], [0, 0, -0.16]]}, {"site": "B4", "mean": -0.37, "tensor": [[-0.15, -0.24, 0], [-0.62, 0.57, 0], [0, 0, -1.53]]}], "infrared_active_frequencies_cm-1": [107, 134, 175, 182, 184, 213, 213, 376, 388, 424, 435, 450, 475, 488, 542, 561, 564, 600, 619, 624, 634, 692, 707, 774, 790, 844, 845], "permittivity_that_each_adds": [0.07, 0.22, 1.28, 1.32, 1.54, 0.72, 0.31, 0.01, 0.04, 0.0, 0.01, 0.15, 0.01, 0.01, 0.03, 0.16, 0.01, 0.0, 0.01, 0.0, 0.02, 0.01, 0.0, 0.03, 0.01, 0.0, 0.0], "other_optical_frequencies_cm-1": [111, 117, 117, 133, 134, 144, 152, 172, 244, 246, 252, 255, 329, 332, 383, 425, 459, 460, 477, 522, 532, 535, 539, 554, 570, 578, 581, 603, 619, 622, 628, 629, 645, 703, 776, 790, 807, 808, 833, 852, 881, 886], "highest_polar_longitudinal_frequency_cm-1": 845}, "structure": {"cell": {"a": 6.003, "b": 11.597, "c": 3.609}, "sites": [["Ho", "4g", 0.1274, 0.1494, 0], ["Mo", "4g", 0.129, 0.4168, 0], ["B", "4h", 0.0238, 0.6937, 0.5], ["B", "4h", 0.1142, 0.5476, 0.5], ["B", "4h", 0.1333, 0.9682, 0.5], ["B", "4h", 0.2132, 0.8139, 0.5]], "relaxed_in": "r²SCAN", "starting_structure": "a calculated one from the Materials Project"}, "ground_state": {"method": "r²SCAN", "program": "our DFT code", "energy_above_hull_meV_per_atom": 0, "magnetic_order_without_4f_moments": "none"}, "notes_on_the_results": {"notes": ["The k-mesh may be coarse for the vibrations. It wasn't refined further, since a small error in their forces would change the static permittivity by under 4%.", "The least direct gap is only 0.46 eV in r²SCAN, whose gaps are usually too narrow, so the electronic permittivity and the figures that grow with it may be too large. In our tests r²SCAN's ε∞ was 7% above measurement in GaAs, but 29% in Cu₂O, whose band edge has d states.", "Of the 5.95 that the ions add to the mean permittivity, 1.54 comes from the vibration at 184 cm⁻¹ (kinetic energy 55% Mo and 37% Ho), 1.32 from that at 182 cm⁻¹ (54% Mo and 38% Ho) and 1.28 from that at 175 cm⁻¹ (50% Mo and 44% Ho). The lowest vibration that adds 0.1 or more is at 134 cm⁻¹ (96% Ho), and adds 0.22. The polar vibrations' mean frequency, weighted by what each adds and taken over inverse squares, is 189 cm⁻¹.", "The lowest optical vibration's kinetic energy is 76% Ho and 19% Mo, and the highest one's 100% B.", "The structure's symmetry forbids piezoelectricity."]}, "run_times": {"this_property": ["Our DFT code, r²SCAN DFPT Γ-point phonons, permittivity and Born charges with their ground state (24 atoms, 162 k-points, 320-point k-mesh for the field's response in a reduced basis): 4.2 min on one H100 GPU.", "Our DFT code, r²SCAN DFPT permittivity and Born charges with their ground state (24 atoms, 616 k-points, 9,504-point k-mesh for the field's response in a reduced basis): 21 min on 32 vCPUs (Intel Xeon).", "Together these used 11 vCPU-hours and 4.2 min of an H100."]}}